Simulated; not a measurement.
{"material": "amorphous Ge₄₆S₅₄", "family": "infrared chalcogenide glasses", "design": {"base": "Ge", "second": "S", "second_percent": 54, "third": null, "third_percent": 0, "fourth": null, "fourth_percent": 0}, "nominal_atomic_percent": {"Ge": 46.0, "S": 54.0}, "method": "A learned potential (a NEP) cooled 6 melts of about 100 atoms (starting temperature 1200 K) at 0.7 K/ps, under 0.3 GPa, and another, PET-MAD, annealed them. r²SCAN+rVV10 then relaxed each glass's atoms and volume at 0 K. The melts were cooled under a load, which was chosen to bring six trial glasses near their measured densities. So fast a quench leaves more disorder than a real glass has, and the composition may really crystallise or unmix. VASP then calculated the cells in r²SCAN+rVV10 at one k-point, without spin. A cell counts as relaxed if no force is over 0.15 eV/Å. A learned potential proposes how the ions follow a strain or a field, and directions in which it slides are pinned. That can leave one cell's modulus a fifth too high. The moduli are Voigt's averages, an upper bound. Neighbours are counted within 0.4 Å of the sum of their covalent radii but not across four-membered rings, and their means are over the atoms. The mean bond length averages each kind of bond's median. The formation energy is from the elements' crystals and molecules, whose runs had their own cutoff and k-meshes, with no correction. The electrons' responses are plain r²SCAN's. The spectrum is of independent electrons on a finer mesh, with the empty bands raised by HSE06's shift. Tauc's line is fitted where α is 100,000 to 400,000 per cm. The index is at 1550 nm, from that spectrum alone. The index leaves out the defects' absorption, below the Tauc gap or under 0.25 eV in r²SCAN. A nearly gapless cell's index can be a fifth from the others'.", "check_against_measurements": {"summary": "Against measurements on chalcogenide films and glasses, this method's mean error, and its root-mean-square error in a change, were: density 3% low and 4% (32 cases, and 1 with no value); Young's modulus 14% low and 20% (32 cases); index 7% high and 11% (18 cases); dielectric constant κ 4% high and 24% (8 cases, and 2 with no value); Tauc gap 22% low and 29% (27 cases). Over amorphous materials of all sorts, they were 1% high and 2% for 50 bond lengths, and 1% high and 13% for 53 coordination numbers. Between like materials the Tauc gap did no better than predicting no change. There were too few cases to judge dielectric constant κ. No formation energy or thermal conductivity was compared.", "properties": {"density": {"bar": "met", "least_change_taken_as_resolved": "10%"}, "Young's modulus": {"bar": "missed, with an error in a change of 20%, against a bar of 13% and 44% for predicting no change", "least_change_taken_as_resolved": "22%"}, "refractive index": {"bar": "missed, with an error in a change of 11%, against a bar of 3.5% and 22% for predicting no change", "least_change_taken_as_resolved": "13%"}, "mean bond length": {"bar": "missed, with an error in a change of 2.7% among films, against a bar of 2% and 22% for predicting no change", "least_change_taken_as_resolved": "4%"}, "mean coordination number": {"bar": "missed, with an error in a change of 13% (15% among films), against a bar of 10% and 69% for predicting no change", "least_change_taken_as_resolved": "17%"}}, "failed": {"Tauc gap, between like materials": "an error in a change of 29%, against a bar of 9% and 24% for predicting no change"}}, "remarks": ["Tauc's line is fitted to the cells' mean r²SCAN spectrum of independent electrons, raised by that much, where α is 100,000 to 400,000 cm⁻¹."], "density_g_per_cm3": {"mean": 3.47, "standard_error": 0.029, "cells": 6}, "youngs_modulus_gpa": {"mean": 31.266, "standard_error": 1.833, "cells": 6}, "refractive_index": {"mean": 2.865, "standard_error": 0.045, "cells": 4}, "static_dielectric_constant": {"mean": 15.116, "standard_error": 0.498, "cells": 4}, "tauc_gap_ev": {"mean": 1.208, "standard_error": 0.013, "cells": 4}, "mean_coordination": {"mean": 2.88, "standard_error": 0.012, "cells": 6}, "mean_bond_length_angstrom": {"mean": 2.318, "standard_error": 0.003, "cells": 6}, "formation_energy_ev_per_atom": {"mean": -0.2, "standard_error": 0.002, "cells": 6}, "reuss_lower_bound_on_youngs_modulus_gpa": 28.209, "neighbours": {"Ge": {"Ge": {"number": 0.935, "median_distance_angstrom": 2.537}, "S": {"number": 2.663, "median_distance_angstrom": 2.28}}, "S": {"Ge": {"number": 2.269, "median_distance_angstrom": 2.28}}}, "spectrum": {"note": "Near and below the gap it includes the defect states that so fast a quench leaves.", "photon_energy_ev": [0.2, 0.7, 1.2, 1.7, 2.2, 2.7, 3.2, 3.7, 4.2], "epsilon_2": [0.0, 0.001, 1.471, 1.469, 3.07, 4.208, 5.441, 6.606, 7.662]}, "notes_on_the_results": {"remarks": ["HSE06's highest filled and lowest empty levels at Γ, which may be a defect's, lie 1.20, 0.92, 1.08, 1.60 eV apart in the cells. It puts the six levels on each side of the gap 0.45 eV further apart, on average, than r²SCAN does.", "The cells' own indices are 2.976, 2.894, 2.801, 2.785, and those cells' mean density is 3.503 g/cm³."]}, "run_times": ["melt and quench on a learned NEP in LAMMPS, and an anneal on PET-MAD-S 1.6, 6 runs (100 atoms): 1,341 to 1,372 s each on 4 vCPUs (AMD EPYC).", "r²SCAN+rVV10 relaxation in VASP, 6 runs (100 atoms): 230 to 1,018 s each on 16 vCPUs (AMD EPYC, Intel Xeon).", "r²SCAN response to a field in VASP, 4 runs (100 atoms): 980 to 1,982 s each on 16 vCPUs (AMD EPYC, Intel Xeon).", "r²SCAN+rVV10 force constants in VASP, 4 runs (100 atoms): 385 to 956 s each on 16 vCPUs (AMD EPYC, Intel Xeon).", "r²SCAN+rVV10 elastic constants in VASP, 6 runs (100 atoms): 593 to 969 s each on 16 vCPUs (AMD EPYC, Intel Xeon).", "HSE06 levels in VASP, 4 runs (100 atoms): 117 to 204 s each on 16 vCPUs (AMD EPYC, Intel Xeon).", "r²SCAN optical spectrum in VASP, 4 runs (100 atoms): 428 to 664 s each on 16 vCPUs (AMD EPYC, Intel Xeon)."]}